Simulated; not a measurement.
{"formula": "NiRh2Zn3", "space_group": "P-3m1", "property": "optical response and colour of a metal", "method": {"name": "r²SCAN", "program": "dft", "known_error": "In our tests on 21 metals, its reflectance near 633 nm missed the measured one by 4 percentage points in the median, but by 19 to 28 in copper, TiN and AuAl₂, and in an earlier test by 38 in VN."}, "notes": ["The spectrum is that of independent particles, without local fields or spin–orbit coupling. The free electrons' damping isn't calculated, but taken as 0.1 eV. The transitions between bands are smeared by 0.1 eV, and their lifetimes, which would smooth peaks and dips, are left out.", "A reflectance is a flat surface's at normal incidence, and the colour is that of its mirror reflection in daylight. They and ε are means over polarisations. The film is free-standing and has that mean ε, and the sunlight is AM1.5G. The sphere is far smaller than the wavelength, and a value for a range is a mean over photon energy.", "The lowest plasmon is taken as the first energy at which ε₁ rises through zero with an ε₂ under 2, or under 5 if that zero is sharp. The strongest peak of energy loss can lie far higher. Over 8 eV ε₁ often grazes zero, so the plasmon can be many eV wide, and another zero could have counted. Its energy hasn't been tested against measurement."], "structure": {"cell": {"a": 4.165, "c": 10.204}, "sites": [["Ni", "2d", "1/3", "2/3", 0.1646], ["Rh", "1a", 0, 0, 0], ["Rh", "1b", 0, 0, 0.5], ["Rh", "2d", "1/3", "2/3", 0.6716], ["Zn", "2c", 0, 0, 0.2468], ["Zn", "2d", "1/3", "2/3", 0.4136], ["Zn", "2d", "1/3", "2/3", 0.918]], "relaxed_in": "r²SCAN", "starting_structure": "a calculated one from the Alexandria database"}, "values": {"unscreened_plasma_energy_of_free_electrons_eV": 5.57, "least_unscreened_plasma_energy_over_polarisations_eV": 5.15, "polarisation_of_plasmon_and_onset": "across c", "lowest_plasmon_eV": 13.82, "interband_onset_eV": null, "reflectance_percent": {"450 nm": 54, "550 nm": 57, "633 nm": 58, "650 nm": 57}, "permittivity_at_633_nm": {"ε1": -3.7, "ε2": 20}, "interband_ε2": {"0.5 eV": 29, "0.75 eV": 21, "1 eV": 19, "1.25 eV": 19, "1.5 eV": 20, "2 eV": 20, "3 eV": 10, "5 eV": 7.1}, "plasmonic_quality_−ε1/ε2_at_633_nm": 0.18, "colour_CIELAB": {"L*": 80, "a*": 0, "b*": 3, "C*": 3}, "sunlight_absorbed_by_an_opaque_piece_percent": 38, "daylight_through_a_10_nm_film_percent": 26, "width_of_hyperbolic_range_eV": 0.0, "absorption_of_a_small_sphere_in_water_um2_per_um3": {"400 to 700 nm": 19, "700 to 1350 nm": 6.4}, "mean_interband_ε2_from_800_to_2500_nm": 20}, "ground_state": {"method": "r²SCAN", "program": "dft", "energy_above_hull_meV_per_atom": 0, "magnetic_order": "none"}, "notes_on_the_results": {"notes": ["The free electrons' plasma energy is 5.57 eV (5.8 across c and 5.2 along c). The plasmon is given for light polarised across c, where the crystal conducts best. That polarisation's ε₁ first rises through zero at 4.15 eV, but with an ε₂ of 5.4 that is too damped to count as a plasmon. The lowest zero that is sharp, or has little loss, is the plasmon at 13.82 eV.", "Up to 8 eV, the mean ε₂ of the transitions between bands has a local peak of 9.6 at 5.3 eV. For light polarised across c, the ε₂ of the transitions between bands is already over 1 at 0.3 eV, the lowest energy that is looked at, so no onset is given. A clear window, in which it stays under 1 just above the plasmon, is looked for only where the plasmon lies under 5 eV.", "Between 0.5 and 5 eV, a small sphere of it in water absorbs with its most prominent peak at 3.94 eV, where its cross-section for each volume is 59 μm² per μm³ and ε is −0.78 + 5.7i. The sphere's plasmon needs ε₁ near −3.5 and a small ε₂.", "From 6.33 eV to 6.47 eV, ε₁ is negative for one polarisation and positive for another. But to count as hyperbolic it has to be larger in size than ε₂ in both, and no such range is 0.05 eV wide. Within that stretch it comes nearest at 6.40 eV, where ε is −0.15 + 4.7i across c and 0.04 + 5.1i along c."]}, "run_times": {"this_property": ["r²SCAN single point with independent-particle optics (12 atoms, 540 k-points, 169 bands, k·p interpolation between the k-points): 3.1 min on 4 vCPUs (AMD EPYC)."]}}